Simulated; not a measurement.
{"series": "The slip by 1/3[-1 2 -1 0] on (1 0 -1 0) in hcp Co, by biaxial strain", "what_changes": "the biaxial strain", "about": "These values are gathered from the members' own records, and the series may have further members that aren't given here. A pair of members is compared in the methods that have both. The methods disagree on it if two put it in opposite orders, each by more than any stated margin, and it's otherwise too close to tell if one is within that margin. Signs are counted likewise. A percentage is null where the mean size is within the margin. Agreement between methods doesn't show that they're right.", "quantities": [{"quantity": "the highest energy on the straight path, in mJ/m²", "methods_and_checks": [{"for": ["−2% of biaxial strain", "+2% of biaxial strain"], "about": "The strain lies in the fault's plane, and the crystal is free along the normal. The energy of slip hasn't been checked against measurements. The effect of strain or of carriers hasn't been checked against measurements."}, {"for": ["none"], "about": "The energy of slip hasn't been checked against measurements."}], "members": [{"member": "−2% of biaxial strain"}, {"member": "none"}, {"member": "+2% of biaxial strain"}]}]}